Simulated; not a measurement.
{"formula": "C12H14ClN3", "space_group": "P-1", "property": "Bader charges", "method": {"name": "r²SCAN+rVV10, with Bader's analysis of the density", "program": "our DFT code", "known_error": "In our tests on over 100 crystals, our DFT code's and VASP's mean charges of an element differed by 0.01 e in the median, and by about 0.3 e at most, in perchlorates, where our DFT code's match a calculation with all the electrons."}, "notes": ["Sites are numbered by element in the order of the structure's list, and are given only where an element's atoms differ by 0.05 e or more.", "A Bader charge is not an oxidation state: in a salt it's usually smaller, and in an alloy it also counts how the atoms share the space.", "Our own script averages the atoms' charges, and gives any maximum of the density on a bond between two like atoms of a non-metal or metalloid to those atoms."], "caution": "The crystal's structure or ground state is in some doubt; see the notes after the results.", "structure": {"cell": {"a": 6.193, "b": 8.099, "c": 11.578, "alpha": 76.26, "beta": 79.25, "gamma": 88.85}, "sites": [["C", "2i", 0.0168, 0.4884, 0.2674], ["C", "2i", 0.0841, 0.4878, 0.1447], ["C", "2i", 0.1162, 0.9677, 0.1222], ["C", "2i", 0.1465, 0.8975, 0.3393], ["C", "2i", 0.1487, 0.4089, 0.3496], ["C", "2i", 0.2732, 0.4068, 0.1058], ["C", "2i", 0.3235, 0.8835, 0.4161], ["C", "2i", 0.341, 0.3312, 0.3109], ["C", "2i", 0.3999, 0.3283, 0.1898], ["C", "2i", 0.4232, 0.8085, 0.1901], ["C", "2i", 0.4591, 0.2743, 0.7236], ["C", "2i", 0.4703, 0.7318, 0.406], ["H", "2i", 0.0145, 0.4477, 0.9193], ["H", "2i", 0.0428, 0.0993, 0.8599], ["H", "2i", 0.0238, 0.7932, 0.3756], ["H", "2i", 0.0611, 1.0176, 0.3363], ["H", "2i", 0.0889, 0.102, 0.1209], ["H", "2i", 0.1019, 0.4132, 0.444], ["H", "2i", 0.2074, 0.9571, 0.0344], ["H", "2i", 0.244, 0.8742, 0.5101], ["H", "2i", 0.323, 0.4057, 0.0111], ["H", "2i", 0.3866, 0.6126, 0.4597], ["H", "2i", 0.3816, 0.2582, 0.5572], ["H", "2i", 0.4246, 1.0002, 0.3858], ["H", "2i", 0.4483, 0.2769, 0.373], ["H", "2i", 0.4787, 0.8041, 0.0963], ["N", "2i", 0.1709, 0.4334, 0.6852], ["N", "2i", 0.2414, 0.8936, 0.2146], ["N", "2i", 0.28, 0.3549, 0.7658], ["Cl", "2i", 0.3598, 0.7726, 0.8567]], "relaxed_in": "r²SCAN+rVV10", "starting_structure": "a measured one from the Crystallography Open Database"}, "values": {"mean_charges_e": {"C": 0.18, "H": 0.05, "N": -0.86, "Cl": -0.28}, "charges_of_unlike_sites_e": {"C1": 0.41, "C2": -0.03, "C3": 0.33, "C4": 0.33, "C5": -0.04, "C6": -0.01, "C7": 0.03, "C8": 0.01, "C9": 0.02, "C10": 0.52, "C11": 0.55, "C12": 0.01, "H1": 0.08, "H2": 0.07, "H3": 0.05, "H4": 0.04, "H5": 0.05, "H6": 0.07, "H7": 0.05, "H8": 0.01, "H9": 0.08, "H10": 0.05, "H11": 0.03, "H12": 0.01, "H13": 0.06, "H14": 0.09, "N1": -0.61, "N2": -1.29, "N3": -0.67}, "mean_basin_volumes_Å3": {"C": 9.5, "H": 6.5, "N": 12.8, "Cl": 29.9}}, "ground_state": {"method": "r²SCAN+rVV10", "program": "our DFT code", "energy_above_hull_meV_per_atom": 255, "magnetic_order": "none"}, "notes_on_the_results": {"notes": ["The remaining notes are on the crystal's structure and ground state.", "Its volume ends 8% smaller than in the measured structure from which it began. The calculation leaves out thermal and zero-point expansion.", "In our tests on crystals of molecules, so narrow a gap in r²SCAN+rVV10 was typically 25 to 40% narrower than HSE06's, which may itself be too narrow."]}, "run_times": {"this_property": ["Our DFT code, r²SCAN+rVV10 single point with Bader charges (60 atoms, 72 k-points): 36 s on 16 vCPUs (AMD EPYC)."]}}